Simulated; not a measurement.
{"formula": "BiMnVO5", "space_group": "P-1", "property": "magnetic ground state among collinear orders", "method": {"name": "r²SCAN+U (U = 1.7 eV on Mn and 1 eV on V)", "program": "dft", "known_error": "On oxides and halides with a U in our tests, it told rightly whether a magnet has a net moment or is an antiferromagnet in 158 of 184, missed measured ordered moments by 0.3 μB on average, and gave an order to 10 of 11 that really have none. Its competing phases and elements may have used any of our builds. Put on one zero, their energies agreed within 0.13 meV per atom in nine of ten, but about one magnetic run in fifty ended in another state."}, "notes": ["The moments are spins alone, and a site's is that within a sphere whose radius is about 0.4 of its atom's shortest bond.", "A label such as Mn1 counts that element's sites, in the structure's order.", "The values with spin–orbit coupling rest on a further run, with no atom moved and the spins started along c. All the others leave it out.", "In our tests on oxides, the gap in r²SCAN with a U missed measured ones by 0.5 eV on average, and was about as often too wide as too narrow."], "caution": "Some of these results are doubtful; see the notes after them.", "structure": {"cell": {"a": 5.806, "b": 6.078, "c": 7.246, "alpha": 107.65, "beta": 100.42, "gamma": 108.58}, "sites": [["Bi", "2i", 0.3047, 0.7054, 0.2455], ["Mn", "1a", 0, 0, 0], ["Mn", "1b", 0, 0, 0.5], ["V", "2i", 0.3159, 0.6629, 0.73], ["O", "2i", 0.056, 0.6416, 0.8271], ["O", "2i", 0.072, 0.8959, 0.2351], ["O", "2i", 0.2798, 0.3748, 0.5847], ["O", "2i", 0.3275, 0.8502, 0.5774], ["O", "2i", 0.4162, 0.2194, 0.0751]], "relaxed_in": "r²SCAN+U (U = 1.7 eV on Mn and 1 eV on V)", "starting_structure": "a calculated one from the Alexandria database"}, "values": {"magnetic_order": "antiferromagnetic", "kind_of_order_is_decided_in_this_method": true, "net_moment_μB_per_formula_unit": 0.0, "site_moments_μB": {"Mn1": [4.03, -4.03], "Mn2": [3.98, -3.98], "V": [0.11, -0.11]}, "with_spin_orbit": {"sizes_of_spin_moments_μB": {"Mn": 4.01}}, "without_it_on_the_same_k_points": {"sizes_of_spin_moments_μB": {"Mn": 4.01}}, "list_of_orders_from_another_structure_or_filling": [{"order": "the ground state's order (spins opposed in all of the Mn–Mn pairs at 3.58 Å and half at 6.00 Å)", "energy_meV_per_magnetic_atom": -9.6}, {"order": "spins opposed in all of the Mn–Mn pairs at 3.58 Å and none at 6.00 Å", "energy_meV_per_magnetic_atom": -7.1}, {"order": "spins opposed in all of the Mn–Mn pairs at 3.58 Å and all at 6.00 Å", "energy_meV_per_magnetic_atom": -6.1}, {"order": "spins opposed in half of the Mn–Mn pairs at 3.58 Å and none at 6.00 Å", "energy_meV_per_magnetic_atom": -3.2}, {"order": "parallel spins", "energy_meV_per_magnetic_atom": 0}]}, "ground_state": {"method": "r²SCAN+U", "program": "dft", "energy_above_hull_meV_per_atom": 34}, "notes_on_the_results": {"notes": ["By their coarse meshes of k-points, the list's energies can be several meV off.", "The runs in the list of orders had another structure, spin state or filling of the orbitals than the ground state, so their energies don't measure the coupling of its spins.", "The crystal's relaxation began in space group C2/c with 16 atoms in the primitive cell, and didn't keep that symmetry.", "The crystal lies 34 meV per atom above another structure of this formula, one from the Materials Project in space group P-1 too but with its atoms arranged differently.", "Spins are opposed in all of the Mn1–Mn2 pairs at 3.62 Å. The spins form alternating (0 1 −2) layers, 3.5 Å apart.", "This is the lowest state found from nine collinear starts. The list's distances and energies, per Mn, are from rougher runs with fewer k-points, on the structure to which parallel spins first relaxed. With the two compared states relaxed and with the full k-points, this state lies 10.3 meV per Mn below parallel spins. The list leaves out further states, from −1.7 up.", "Parallel spins gain 78 meV per Mn by a distortion that changes the crystal's symmetry, to which an opposed order led, and the comparison allows for that."]}}